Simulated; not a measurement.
{"material": "amorphous SiO₂/largely crystalline HfO₂ with an oxide layer of 75% Ti and 25% Be", "family": "dipole layers between amorphous silica and largely crystalline hafnia", "design": {"dopant": "Ti", "codopant": "Be", "share": 25}, "added_cations_1e14_per_cm2": {"Be": 1.81, "Ti": 5.44}, "method": "Learned potentials made this structure. NEP89 quenched the two films, and PET-MAD relaxed them, and then, with every mass set to 25 u, melted the middle of the stack at 5000 K, held it at 3200 K for 4.5 ps, cooled it to 1400 K in 9 ps and then to 100 K, and relaxed it. r²SCAN at 500 eV (PAW, Γ point, dipole correction) then relaxed it for up to 12 steps, towards 0.12 eV/Å. Atoms tagged 0 stayed where the potentials put them, and those tagged 2 moved as one body. The undoped stacks' and crystalline oxides' values were calculated beforehand in the DFT code, with the same PAW files. A threshold shift is the vacuum step of a blank, which is the same stack with a layer of HfO₂, less this stack's.", "check_against_measurements": "This method missed its check: for six elements, differences between mean shifts were 0.32 V off, where 0.25 was allowed and predicting no change gives 0.44. That supports a large change's direction, and not its size. The other quantities are unchecked. No measured shift was compared for Be. Measured with Ti alone, in other stacks: about +0.25 V for 1 nm of its oxide (Maeng et al., Applied Physics Letters 96, 082905, 2010).", "limits": "There is no silicon channel, gate metal or fixed charge, and the layer was put at the interface by hand. The potentials have no explicit long-range electrostatics. PET-MAD's energies favour large dipoles more than r²SCAN's do, so it probably exaggerates differences between layers. The slab's free faces can set its gap. The melt's height is fixed by an assumed volume for each oxide, which the added thickness mostly repeats.", "note": "This is one small glass. Its step scatters from glass to glass by 0.6 to 1.2 V, depending on the layer, so only the mean of many is a prediction. A state's shares are as the DFT code divides it among the atoms, and another division would give other shares.", "zero_of_the_shifts": "The blank only adds HfO₂ to HfO₂, which should shift nothing, yet its vacuum step lies 0.26 ± 0.05 V from that of the stack with no layer, for an unknown cause. So the zero of these shifts is unsure by about that much, and those from the blank were mostly more negative than the measured ones. This layer's mean shift is negative from the blank and positive from the stack with no layer, so the calculation doesn't show which way it moves a threshold.", "threshold_shift_of_all_cells_V": {"mean": -0.066, "standard_error": 0.066, "cells": 126, "mean_from_the_stack_with_no_layer": 0.199}, "r2SCAN": {"vacuum_step_hafnia_less_silica_eV": -1.616, "slab_gap_eV": 3.321, "highest_filled_state_shares": {"O": 0.95, "Si": 0.01, "Hf": 0.03, "Be": 0.0, "Ti": 0.02}, "lowest_empty_state_shares": {"O": 0.19, "Si": 0.02, "Hf": 0.0, "Be": 0.0, "Ti": 0.79}, "threshold_shift_V": -0.024, "largest_force_left_eV_per_angstrom": 0.064, "dopants": {"Be": {"effective_coordination_number": 3.69, "oxygen_bond_angstrom": 1.629, "share_of_its_oxygens_on_Si": 0.62, "share_of_its_oxygens_on_Hf": 0.5}, "Ti": {"effective_coordination_number": 4.39, "oxygen_bond_angstrom": 1.868, "share_of_its_oxygens_on_Si": 0.5, "share_of_its_oxygens_on_Hf": 0.36}}, "Si_O_Si_bridges": 40, "oxygens_on_one_Si": 16, "O_O_bonds": 0}, "HSE06_on_that_structure": {"vacuum_step_hafnia_less_silica_eV": -1.728, "slab_gap_eV": 4.612}, "structure_from_the_learned_potentials": {"cell_angstrom": [10.5, 10.5, 29.0], "elements": "O O Si O Si O Si O O O O Si O Si O O Si O O O O O O Si O O O O Si O O O Si Si Si O O Si O O Si O Si O O Si Si O O Si O Si Si O Si Si O O O O O O O O O O O Si O O Si Si O O Hf Hf O O O Hf Hf O O O O Hf Hf O Hf O Hf Hf O O O O O O O Hf Hf O O O O O O O O O Hf Hf O O O Hf Hf O O Hf O Hf O O O O Hf O Hf Hf O Hf Hf O O O O O Hf O Hf O O O O Be O Ti O O O Ti Be O O O Ti O O O Ti O Ti O O Ti", "tags": "0000110011101101010100000011000010000101101100111010111101000110010010101112212211121221222121112122111121111221121212222122211122211222121212211111111111111111111111", "positions_angstrom": [[2.664, 7.051, 7.701], [5.564, 3.476, 8.172], [6.219, 0.589, 7.202], [2.446, 10.055, 9.112], [5.372, 4.271, 14.807], [7.251, 9.927, 13.212], [6.163, 3.412, 6.672], [1.375, 8.033, 5.668], [7.217, 10.148, 10.527], [6.788, 6.617, 10.22], [7.992, 0.666, 15.649], [8.824, 4.387, 7.49], [3.012, 4.475, 12.329], [2.452, 8.226, 14.411], [7.292, 1.156, 8.314], [0.841, 5.897, 11.225], [5.41, 6.345, 6.178], [4.134, 7.1, 10.044], [6.736, 7.254, 5.869], [9.719, 10.48, 9.526], [0.376, 8.959, 7.92], [8.032, 5.595, 8.17], [9.531, 3.603, 8.73], [0.558, 3.048, 8.752], [3.46, 4.846, 8.751], [6.916, 9.828, 6.468], [5.23, 5.765, 12.015], [5.328, 3.587, 13.298], [0.179, 8.973, 6.321], [4.008, 6.889, 5.484], [3.392, 2.081, 8.772], [5.607, 4.732, 5.854], [4.596, 4.284, 12.0], [7.649, 8.38, 6.66], [3.836, 6.4, 8.628], [9.908, 4.815, 6.349], [5.872, 1.86, 6.205], [7.259, 0.716, 14.225], [5.21, 6.528, 7.777], [0.786, 8.579, 10.531], [9.057, 1.995, 12.14], [7.77, 8.082, 8.27], [5.448, 6.999, 11.013], [9.396, 6.909, 9.921], [9.162, 8.438, 6.022], [3.307, 0.58, 8.15], [7.987, 6.807, 9.197], [7.916, 1.912, 13.304], [10.045, 3.252, 12.52], [0.934, 4.253, 6.244], [9.975, 0.626, 12.185], [4.21, 3.451, 9.036], [8.197, 0.658, 9.669], [3.576, 9.555, 14.462], [0.717, 9.66, 9.312], [6.328, 9.846, 11.861], [0.987, 2.714, 5.622], [4.699, 3.469, 10.613], [1.383, 4.032, 7.773], [1.86, 5.415, 5.61], [4.829, 0.07, 7.898], [1.121, 3.174, 10.269], [8.409, 1.966, 10.649], [2.594, 0.757, 6.695], [7.766, 3.491, 6.69], [9.094, 4.218, 15.253], [0.278, 0.039, 5.815], [2.464, 6.873, 6.081], [5.677, 8.373, 11.787], [0.528, 1.597, 8.004], [10.45, 7.276, 11.069], [1.073, 1.298, 6.474], [1.283, 0.731, 17.098], [6.356, 1.769, 18.535], [8.142, 1.451, 19.441], [2.47, 8.75, 23.095], [0.999, 8.752, 21.702], [0.184, 1.51, 14.744], [8.97, 8.761, 21.494], [2.472, 1.748, 23.094], [9.59, 8.934, 19.319], [10.397, 0.195, 19.915], [7.78, 3.585, 19.537], [1.324, 0.001, 23.516], [0.507, 6.89, 15.211], [2.471, 5.246, 23.092], [10.388, 3.499, 21.979], [2.513, 0.478, 19.41], [7.724, 5.251, 23.079], [3.769, 6.998, 23.465], [5.134, 7.0, 21.989], [4.243, 1.585, 19.347], [3.768, 10.499, 23.47], [5.634, 3.145, 16.02], [2.083, 8.532, 16.017], [1.476, 8.414, 18.84], [8.971, 1.75, 21.497], [7.942, 9.992, 19.246], [1.002, 5.248, 21.696], [5.132, 10.5, 21.992], [3.431, 5.243, 19.318], [5.689, 0.911, 14.643], [4.937, 10.361, 19.969], [2.564, 3.045, 18.716], [3.716, 8.754, 21.509], [1.217, 3.531, 16.22], [9.835, 6.94, 19.821], [4.936, 3.573, 19.859], [1.336, 8.853, 13.402], [6.246, 8.751, 21.696], [5.135, 3.499, 21.989], [9.191, 5.052, 19.189], [10.455, 3.509, 19.761], [6.248, 1.748, 21.702], [2.031, 5.831, 18.1], [10.389, 7.0, 21.978], [3.337, 8.923, 19.409], [9.021, 7.003, 23.447], [6.578, 10.498, 23.514], [7.723, 8.751, 23.081], [8.974, 5.252, 21.494], [6.22, 3.754, 18.169], [1.324, 3.5, 23.516], [9.019, 0.003, 23.458], [3.72, 1.747, 21.508], [4.071, 9.327, 17.637], [3.009, 10.372, 16.44], [9.872, 8.956, 17.331], [7.726, 1.749, 23.085], [10.386, 0.003, 21.982], [3.768, 3.495, 23.465], [9.8, 0.288, 16.338], [0.953, 1.735, 18.917], [6.248, 5.251, 21.695], [6.579, 3.503, 23.51], [1.326, 6.997, 23.51], [4.428, 4.664, 17.68], [9.019, 3.502, 23.45], [0.854, 7.191, 17.249], [3.72, 5.246, 21.509], [3.116, 3.353, 16.611], [1.002, 1.751, 21.7], [6.58, 7.002, 23.509], [4.256, 7.017, 19.709], [3.0, 6.832, 13.954], [5.034, 1.712, 15.804], [1.208, 4.61, 13.779], [1.137, 4.25, 11.822], [9.803, 5.849, 17.398], [3.453, 1.697, 15.124], [2.273, 0.88, 12.862], [9.864, 7.824, 14.244], [2.723, 5.3, 13.892], [4.139, 1.537, 17.282], [3.747, 4.587, 15.026], [8.402, 7.215, 15.172], [8.188, 5.635, 15.981], [9.942, 9.638, 14.663], [9.661, 7.496, 12.448], [5.056, 0.355, 12.08], [0.141, 3.465, 14.744], [7.475, 5.274, 17.751], [3.935, 0.639, 13.514], [6.503, 5.347, 15.12], [9.49, 1.629, 17.958], [0.638, 0.162, 13.428]]}, "structure_after_r2SCAN": {"cell_angstrom": [10.5, 10.5, 29.0], "elements": "O O Si O Si O Si O O O O Si O Si O O Si O O O O O O Si O O O O Si O O O Si Si Si O O Si O O Si O Si O O Si Si O O Si O Si Si O Si Si O O O O O O O O O O O Si O O Si Si O O Hf Hf O O O Hf Hf O O O O Hf Hf O Hf O Hf Hf O O O O O O O Hf Hf O O O O O O O O O Hf Hf O O O Hf Hf O O Hf O Hf O O O O Hf O Hf Hf O Hf Hf O O O O O Hf O Hf O O O O Be O Ti O O O Ti Be O O O Ti O O O Ti O Ti O O Ti", "tags": "0000110011101101010100000011000010000101101100111010111101000110010010101112212211121221222121112122111121111221121212222122211122211222121212211111111111111111111111", "positions_angstrom": [[2.664, 7.051, 7.701], [5.564, 3.476, 8.172], [6.219, 0.589, 7.202], [2.446, 10.055, 9.112], [5.337, 4.292, 14.736], [7.235, 9.951, 13.164], [6.163, 3.412, 6.672], [1.375, 8.033, 5.668], [7.225, 10.136, 10.494], [6.825, 6.629, 10.243], [7.953, 0.677, 15.579], [8.824, 4.387, 7.49], [3.007, 4.474, 12.268], [2.428, 8.254, 14.286], [7.292, 1.156, 8.314], [0.877, 5.915, 11.191], [5.41, 6.345, 6.178], [4.148, 7.109, 10.034], [6.736, 7.254, 5.869], [9.726, 10.495, 9.51], [0.376, 8.959, 7.92], [8.032, 5.595, 8.17], [9.531, 3.603, 8.73], [0.558, 3.048, 8.752], [3.46, 4.846, 8.751], [6.916, 9.828, 6.468], [5.224, 5.767, 11.99], [5.313, 3.579, 13.247], [0.179, 8.973, 6.321], [4.008, 6.889, 5.484], [3.392, 2.081, 8.772], [5.607, 4.732, 5.854], [4.592, 4.289, 11.958], [7.649, 8.38, 6.66], [3.836, 6.4, 8.628], [9.908, 4.815, 6.349], [5.872, 1.86, 6.205], [7.214, 0.746, 14.161], [5.21, 6.528, 7.777], [0.786, 8.592, 10.519], [9.022, 2.023, 12.096], [7.77, 8.082, 8.27], [5.462, 7.007, 10.999], [9.441, 6.891, 9.854], [9.162, 8.438, 6.022], [3.307, 0.58, 8.15], [8.002, 6.808, 9.19], [7.871, 1.947, 13.249], [10.012, 3.279, 12.471], [0.934, 4.253, 6.244], [9.928, 0.647, 12.123], [4.21, 3.451, 9.036], [8.202, 0.66, 9.65], [3.544, 9.585, 14.341], [0.721, 9.67, 9.302], [6.321, 9.856, 11.812], [0.987, 2.714, 5.622], [4.722, 3.454, 10.595], [1.383, 4.032, 7.773], [1.86, 5.415, 5.61], [4.829, 0.07, 7.898], [1.124, 3.151, 10.267], [8.377, 1.986, 10.61], [2.594, 0.757, 6.695], [7.766, 3.491, 6.69], [9.043, 4.241, 15.166], [0.278, 0.039, 5.815], [2.464, 6.873, 6.081], [5.666, 8.386, 11.771], [0.528, 1.597, 8.004], [10.463, 7.274, 11.021], [1.073, 1.298, 6.474], [1.245, 0.715, 16.974], [6.295, 1.789, 18.418], [8.097, 1.477, 19.306], [2.374, 8.76, 22.969], [0.904, 8.763, 21.576], [0.133, 1.523, 14.644], [8.875, 8.771, 21.369], [2.376, 1.758, 22.969], [9.513, 8.945, 19.206], [10.324, 0.209, 19.784], [7.733, 3.587, 19.399], [1.229, 0.011, 23.39], [0.454, 6.879, 15.1], [2.375, 5.256, 22.967], [10.292, 3.509, 21.854], [2.462, 0.479, 19.275], [7.629, 5.262, 22.953], [3.673, 7.009, 23.339], [5.038, 7.011, 21.864], [4.194, 1.6, 19.227], [3.672, 10.509, 23.344], [5.598, 3.157, 15.93], [2.034, 8.546, 15.888], [1.445, 8.418, 18.72], [8.875, 1.761, 21.371], [7.886, 10.024, 19.1], [0.907, 5.259, 21.57], [5.036, 10.51, 21.866], [3.38, 5.258, 19.193], [5.638, 0.923, 14.565], [4.872, 10.373, 19.843], [2.513, 3.053, 18.598], [3.621, 8.764, 21.383], [1.136, 3.512, 16.156], [9.776, 6.953, 19.703], [4.874, 3.597, 19.736], [1.308, 8.874, 13.288], [6.151, 8.762, 21.57], [5.039, 3.51, 21.863], [9.134, 5.064, 19.064], [10.387, 3.509, 19.642], [6.153, 1.759, 21.577], [1.994, 5.832, 17.952], [10.294, 7.011, 21.852], [3.301, 8.926, 19.273], [8.926, 7.014, 23.322], [6.482, 10.508, 23.388], [7.628, 8.762, 22.955], [8.879, 5.262, 21.368], [6.168, 3.772, 18.042], [1.228, 3.511, 23.39], [8.924, 0.013, 23.332], [3.625, 1.757, 21.383], [4.025, 9.327, 17.503], [2.977, 10.378, 16.313], [9.828, 8.948, 17.229], [7.63, 1.759, 22.959], [10.29, 0.013, 21.856], [3.673, 3.506, 23.339], [9.763, 0.282, 16.24], [0.906, 1.734, 18.786], [6.153, 5.262, 21.569], [6.484, 3.514, 23.384], [1.231, 7.008, 23.385], [4.378, 4.683, 17.564], [8.923, 3.512, 23.324], [0.812, 7.211, 17.128], [3.625, 5.256, 21.383], [3.045, 3.372, 16.508], [0.907, 1.762, 21.574], [6.484, 7.012, 23.383], [4.22, 7.022, 19.596], [2.969, 6.85, 13.849], [4.962, 1.742, 15.697], [1.204, 4.596, 13.727], [1.128, 4.255, 11.784], [9.754, 5.871, 17.29], [3.41, 1.744, 15.004], [2.242, 0.922, 12.764], [9.81, 7.832, 14.16], [2.702, 5.319, 13.808], [4.079, 1.552, 17.165], [3.715, 4.618, 14.944], [8.345, 7.259, 15.101], [8.146, 5.67, 15.895], [9.934, 9.649, 14.575], [9.628, 7.473, 12.377], [5.053, 0.38, 11.997], [0.085, 3.471, 14.665], [7.419, 5.307, 17.657], [3.906, 0.683, 13.396], [6.462, 5.371, 15.039], [9.45, 1.652, 17.823], [0.616, 0.181, 13.338]]}, "run_times": ["melt and quench of 2 cells with the learned potential PET-MAD, 64 runs (166 atoms): 2,324 to 5,666 s each on 4 vCPUs (AMD EPYC, Intel Xeon).", "r²SCAN relaxation, 128 runs (166 atoms): 115 to 806 s each on 16 vCPUs (AMD EPYC, Intel Xeon).", "HSE06 single point, 4 runs (166 atoms): 637 to 804 s each on 16 vCPUs (AMD EPYC, Intel Xeon)."]}